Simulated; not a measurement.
{"formula": "Ta3N5", "space_group": "Cmcm", "property": "the optical frequencies, with the atoms that move in each", "method": {"name": "lattice dynamics at Γ, starting from the crystal as relaxed in OFR2", "program": "VASP 6.6.1", "run_in": "OFR2", "as_run": ["VASP calculated the vibrations at Γ from displacements in OFR2, for the relaxed crystal."], "in_general": "The harmonic frequencies at the zone centre of the primitive cell are calculated in the ground state's own method and magnetic order, for a metal or an insulator. They leave out the longitudinal shift, anharmonicity and the rest of the zone, so they can't show that a crystal is stable. Against 15 or more crystals' measurements, r²SCAN's and HSE06's highest frequency was typically 2 or 3% off, more if soft. Our DFT code gives the force constants, or VASP the forces on displaced atoms, from which our own scripts take them. The scripts impose the crystal's symmetry and the acoustic sum rule, and find the modes."}, "notes": ["VASP calculated the vibrations at Γ from displacements in OFR2, for the relaxed crystal."], "structure": {"cell": {"a": 3.88, "b": 10.247, "c": 10.265}, "sites": [["Ta", "4c", 0, 0.1983, 0.25], ["Ta", "8f", 0, 0.1335, 0.5596], ["N", "4c", 0, 0.7641, 0.25], ["N", "8f", 0, 0.0471, 0.1198], ["N", "8f", 0, 0.3085, 0.0735]], "relaxed_in": "OFR2", "starting_structure": "a measured one from the Crystallography Open Database"}, "values": {"lowest_optical_vibration_at_Γ_in_cm⁻¹": 84, "highest_vibration_at_Γ_without_the_longitudinal_shift_in_cm⁻¹": 886}, "notes_on_the_results": {"notes": ["Optical vibrations at Γ in cm⁻¹, each with the element that has the largest share of its kinetic energy: 84 (93% Ta), 86 (96% Ta), 89 (93% Ta), 97 (99% Ta), 104 (97% Ta), 117 (99% Ta), 118 (99% Ta), 123 (97% Ta), 137 (99% Ta), 155 (94% Ta), 168 (91% Ta), 171 (100% N), 181 (97% Ta), 197 (96% Ta), 229 (98% Ta), 234 (96% N), 266 (95% N), 266 (97% Ta), 272 (87% N), 287 (94% N), 318 (91% N), 326 (94% N), 389 (96% N), 396 (96% N), 465 (96% N), 468 (94% N), 494 (98% N), 506 (98% N), 511 (97% N), 513 (100% N), 540 (97% N), 543 (97% N), 546 (97% N), 576 (99% N), 590 (98% N), 596 (99% N), 603 (100% N), 676 (96% N), 688 (99% N), 698 (99% N), 735 (99% N), 772 (99% N), 841 (98% N), 855 (99% N), 886 (100% N). In a polar crystal these are the transverse frequencies.", "Each element's frequency in cm⁻¹, if one of its atoms moved in every primitive cell, all in step, with the other atoms held, as a root mean square over sites and directions: Ta 171 and N 553. That leaves out the forces between an atom and its own copies, the nearest 3.9 Å away, so an atom that moved alone could be far faster. The root mean square of all the frequencies at Γ, with the three acoustic ones as zero, is 449 cm⁻¹."]}, "run_times": {"this_calculation": ["VASP, OFR2 forces in one displaced cell for Γ phonons, 18 runs (16 atoms, 80 k-points): 3.0 to 7.5 min each on 16 vCPUs, summing to 89 min."]}}